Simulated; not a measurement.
{"formula": "BaV6O11", "space_group": "Cmcm", "property": "magnetic ground state among collinear orders", "method": {"name": "r²SCAN+U (U = 1 eV on V)", "program": "dft", "known_error": "On oxides and halides with a U in our tests, it told rightly whether a magnet has a net moment or is an antiferromagnet in 158 of 184, missed measured ordered moments by 0.3 μB on average, and gave an order to 10 of 11 that really have none."}, "notes": ["The moments are spins alone, and a site's is that within a sphere whose radius is about 0.4 of its atom's shortest bond.", "A label such as V2 counts that element's sites, in the structure's order.", "In our tests on oxides, the gap in r²SCAN with a U missed measured ones by 0.5 eV on average, and was about as often too wide as too narrow.", "With a U, an order of the d orbitals can distort a crystal far more than it really does."], "caution": "Some of these results are doubtful; see the notes after them.", "structure": {"cell": {"a": 5.801, "b": 10.159, "c": 13.315}, "sites": [["Ba", "4c", 0, 0.1692, 0.25], ["V", "4a", 0, 0, 0], ["V", "4c", 0, 0.8341, 0.25], ["V", "8d", 0.25, 0.25, 0], ["V", "8f", 0, 0.4965, 0.6469], ["O", "4c", 0, 0.6529, 0.25], ["O", "8f", 0, 0.1716, 0.5847], ["O", "8f", 0, 0.3262, 0.0765], ["O", "8g", 0.2212, 0.4279, 0.25], ["O", "16h", 0.2429, 0.0885, 0.0783]], "relaxed_in": "r²SCAN+U (U = 1 eV on V)", "starting_structure": "a calculated one from the Materials Project"}, "values": {"magnetic_order": "ferromagnetic", "kind_of_order_is_decided_in_this_method": true, "net_moment_μB_per_formula_unit": 10.0, "magnetisation_T": 0.59, "site_moments_μB": {"V2": 1.45, "V4": 1.45, "V1": 1.44, "V3": 1.05, "O4": -0.04, "O3": -0.04, "O5": -0.05}, "list_of_orders": [{"order": "parallel spins", "energy_meV_per_magnetic_atom": 0}, {"order": "spins opposed in none of the V4–V4 pairs at 2.75 Å, none of the V3–V3 pairs at 2.90 Å, all of the V1–V3 pairs at 2.92 Å, none of the V2–V4 pairs at 3.64 Å and none of the V3–V3 pairs at 6.66 Å", "energy_meV_per_magnetic_atom": 5.6}, {"order": "spins opposed in all of the V4–V4 pairs at 2.75 Å, none of the V3–V3 pairs at 2.90 Å, none of the V1–V3 pairs at 2.92 Å, half of the V2–V4 pairs at 3.64 Å and all of the V3–V3 pairs at 6.66 Å", "energy_meV_per_magnetic_atom": 17.1}]}, "ground_state": {"method": "r²SCAN+U", "program": "dft", "energy_above_hull_meV_per_atom": 10}, "notes_on_the_results": {"notes": ["By their coarse meshes of k-points, the list's energies can be several meV off.", "The crystal's relaxation began in space group P6_3/mmc with 36 atoms in the primitive cell, and didn't keep that symmetry.", "This is the lowest state found from 21 collinear starts. The list's distances and energies, per V, are from rougher runs with fewer k-points, on the structure relaxed from parallel spins. With the two compared states relaxed and with the full k-points, the best other state lies 3.8 meV per V higher. The list leaves out further states, from +25 up. In the list, the state at +5.6 is a metal.", "The electrons with a U may settle in several states, and this is the lowest that a search found in this cell. The orbitals with a U have less symmetry than the starting structure, and the atoms were free to follow. A run that starts from free atoms' orbitals, with high parallel spins, ends instead in a metal. Before DFT's relaxation, which may have begun from a structure that a learned potential had relaxed, that lies 7 meV per atom above the lowest state that a search of the orbitals finds."]}}